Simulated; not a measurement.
{"formula": "SiS2", "space_group": "Ibam", "property": "a calculation that gave no result", "of": {"calculation": "a search for hops in a learned potential", "settings": {"ion": "S", "by": "vacancy"}}, "method": {"name": "a search for hops in a learned potential, for the crystal as relaxed in r²SCAN+rVV10", "program": "UPET 0.3.1, and the DFT code"}, "notes": ["The remaining notes are on the crystal's structure and ground state.", "The crystal lies 7 meV per atom above another structure of this formula, one from the Materials Project in space group P2_1/c, whose strongest bonds, judged by their lengths, form layers.", "A real form can lie above another if it is made at high pressure or temperature. DFT can also misrank two forms, as r²SCAN puts rutile above anatase, and hcp Co above bcc.", "The gap in r²SCAN+rVV10 is typically 20 to 30% too narrow, by our tests."], "structure": {"cell": {"a": 5.537, "b": 9.543, "c": 5.524}, "sites": [["Si", "4a", 0, 0, 0.25], ["S", "8j", 0.211, 0.1184, 0]], "relaxed_in": "r²SCAN+rVV10", "starting_structure": "a measured one from the Crystallography Open Database"}, "ground_state": {"method": "r²SCAN+rVV10", "program": "dft", "energy_above_hull_meV_per_atom": 7, "magnetic_order": "none"}, "notes_on_the_results": {"notes": ["No barrier is given for S by vacancies, since the search in the learned potential failed to reach the saddle of a hop that may decide the barrier, and a second search, in PET-OMat, gave no sound path either. So DFT had no sound path to calculate. The search ran in the learned potential PET-MAD, in a supercell of 48 atoms that repeats every 11.0 Å, with the crystal's lattice held. The vacancy and its saddles were then relaxed again in a cell of 288 atoms (19.9 Å), whose energies are given. The potential has no notion of charge. Energies are counted from the vacancy's lowest form. The lowest hops are one of 3.92 Å in the ab plane, with its saddle at 2.20 eV; one of 4.23 Å in the ac plane, at 2.30 eV in the smaller cell; one of 4.79 Å in the ab plane, at 3.77 eV in the smaller cell. A saddle that is given only for the smaller cell couldn't be followed into the larger. Of 8 candidate hops, 3 were followed to a saddle. As the potential relaxes them, without DFT, the hops that it followed to a saddle cross the crystal along c at 2.30 eV, which is at best an upper limit. That figure doesn't count as a value. Halfway along, and roughly relaxed by the potential in the smaller cell, one hop whose saddle wasn't reached lies at 0.33 eV. The search broke down there, so that is no result. Its band had its highest image at 0.85 eV when given up, which is no result either. The search was then repeated with PET-OMat as the potential. As the potential relaxes them, without DFT, the hops that it followed to a saddle cross the crystal along b at 0.75 eV, which is at best an upper limit. That figure doesn't count as a value. Halfway along, and roughly relaxed by the potential in the smaller cell, one hop whose saddle wasn't reached lies at 0.16 eV. The search broke down there, so that is no result. Its band had its highest image at 2.86 eV when given up, which is no result either. Every barrier, place, length and energy here, but the perfect crystal's, comes from structures that the learned potential relaxed and DFT didn't. Fixed settings of the search for hops, unless a run says otherwise: BFGS relaxes the defect's forms to 0.015 eV/Å or for 150 steps, whichever comes first. A band starts with 5 to 9 images between its ends, and has springs of 1 eV/Å² and the improved tangent. FIRE moves it to 0.3 eV/Å or for 25 steps, and then, with its top image climbing and looser limits for the others, to 0.04 eV/Å or for 80 steps. A band that passes a resting place is split there. A top image that hasn't settled is then moved on its own, by BFGS. A hop is given up if its ends relax to other places, if over 0.12 eV/Å is left on its top image, or if an atom jumps over 2.2 Å between images. In a larger cell BFGS relaxes each form and saddle to 0.01 eV/Å or for 110 steps, with a saddle kept from moving along its band. Any band still running 120 minutes into the search is stopped, and so is any relaxation at 180 minutes. Within one search, any second potential only recalculates the energies, with no atom moved, and its figures aren't given here."]}, "run_times": {"this_calculation": ["The learned potential PET-MAD, relaxations and nudged elastic bands for a vacancy's hops (47 atoms, at least 3 paths, minima and saddles relaxed again with 287 atoms): 11 min on 16 vCPUs (AMD EPYC).", "The learned potential PET-OMat, relaxations and nudged elastic bands for a vacancy's hops (47 atoms, at least 3 paths, minima and saddles relaxed again with 287 atoms): 12 min on 16 vCPUs (Intel Xeon).", "Together these used 5.9 vCPU-hours."]}}